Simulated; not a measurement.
{"formula": "BaSrNbWO6", "space_group": "F-43m", "property": "electric field gradients and quadrupole couplings", "method": {"name": "r²SCAN+U (U = 3 eV on W)", "program": "dft", "known_error": "In our tests on 74 crystals, none a known magnet or with a U, 83 quadrupole couplings lay typically 10% from the measured ones, but small ones can be far off, and in four salts with nearly degenerate d orbitals Fe's Mössbauer splittings were mostly 1.6 to 3 times too large."}, "notes": ["The gradients are for atoms at rest. Vzz is the tensor's principal value of largest size. A coupling is the size of eQVzz/h, for the isotope's tabulated quadrupole moment Q (Stone, IAEA, INDC(NDS)-0833, 2021).", "Spin–orbit coupling is left out, which can move the gradients at and beside W. In our tests it moved some heavy elements' by next to nothing, and Bi's in Bi₂Se₃ by over half.", "We haven't compared a gradient at W with measurement, so the known error doesn't cover it.", "The remaining notes are on the crystal's structure and ground state.", "The gap in r²SCAN+U may be too narrow, but a U on Mo or W can also open a gap in a crystal that is really a metal.", "The magnetic orders were compared without spin–orbit coupling, which is strong on W, and can change which is lowest.", "r²SCAN+U can choose the wrong magnetic order, or give one to a crystal that really has none."], "caution": "The crystal's structure or ground state is in some doubt; see the notes after the results.", "values": {"sites": {"Ba": {"Vzz_1e21_V_per_m2": -0.028, "asymmetry": 0.0, "isotope": "137Ba", "quadrupole_coupling_size_MHz": 0.162, "highest_NQR_line_MHz": 0.081}, "Sr": {"Vzz_1e21_V_per_m2": -0.021, "asymmetry": 0.0, "isotope": "87Sr", "quadrupole_coupling_size_MHz": 0.151, "highest_NQR_line_MHz": 0.025}, "Nb": {"Vzz_1e21_V_per_m2": -0.34, "asymmetry": 0.0, "isotope": "93Nb", "quadrupole_coupling_size_MHz": 2.62, "highest_NQR_line_MHz": 0.437}, "W": {"Vzz_1e21_V_per_m2": -0.46, "asymmetry": 0.0}, "O": {"Vzz_1e21_V_per_m2": 2.6, "asymmetry": 0.48, "Vzz_axis": "along ⟨100⟩ (along its bonds to Nb and W)", "isotope": "17O", "quadrupole_coupling_size_MHz": 1.61, "highest_NQR_line_MHz": 0.463}}}, "structure": {"cell": {"a": 8.157}, "sites": [["Ba", "4a", 0, 0, 0], ["Sr", "4b", 0.5, 0.5, 0.5], ["Nb", "4c", 0.25, 0.25, 0.25], ["W", "4d", 0.75, 0.75, 0.75], ["O", "24g", 0.0058, 0.25, 0.25]], "relaxed_in": "r²SCAN+U (U = 3 eV on W)", "starting_structure": "a calculated one from the Materials Project"}, "ground_state": {"method": "r²SCAN+U", "program": "dft", "energy_above_hull_meV_per_atom": 55, "magnetic_order": "antiferromagnetic"}, "notes_on_the_results": {"notes": ["By Löwdin's projections, O's p orbital along the axis of Vzz holds 1.61 electrons, and the two across it 1.69 each on average. These counts move charge from anions to cations, so they compare only between sites with like neighbours, and to about 0.03 electron. In our tests an imbalance of under 0.2 electron followed the gradient poorly.", "The gradients are those of the magnetic state, whose order, uneven filling of the orbitals or slight distortion can give a site a gradient or an asymmetry that the structure's symmetry forbids. Where it makes a site's atoms differ, the largest is given. Vzz runs from +2.46 to +2.60 at O. An NQR line leaves out the hyperfine field of that order, which would split it.", "The remaining notes are on the crystal's structure and ground state.", "The lowest calculated mixture of competing phases rests on the fitted energy of W, with which that metal's compounds are usually off by 0.1 eV for each of its atoms, and seldom by over 0.3. Alloys and other metal-rich compounds of W are left out in r²SCAN+U, and one of them might lower the mixture."]}, "run_times": {"this_property": ["r²SCAN+U single point with electric field gradients (20 atoms, 150 k-points, spin-polarised): 33 s on 16 vCPUs (AMD EPYC).", "r²SCAN+U single point (20 atoms, 150 k-points, spin-polarised): 44 s on 16 vCPUs (AMD EPYC).", "Together these used 21 vCPU-minutes."]}}